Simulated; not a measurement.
{"formula": "ZrO2", "space_group": "P2_1/c", "property": "point defect", "of": {"defect": "interstitial Al"}, "method": {"name": "HSE06 supercell at one k-point, with the atoms relaxed from where r²SCAN left them after a search in PBEsol, and corrected for its size, with r²SCAN's changes of energy in a larger supercell of 144 atoms", "program": "VASP 6.6.1, with our DFT code for the band gap and the permittivities, and pydefect 0.10.1 for the correction", "known_error": "This sort of defect wasn't checked systematically, but donors' levels deeper than 0.1 eV were 0.3 eV from measured ones on average, and anion vacancies' 0.5 eV; those tests had no larger supercell and no relaxation in the hybrid. This method failed a later check on impurities of many sorts, though it would have passed without the cases in Ge. It missed 11 of 52 measured levels, and we allowed at most a fifth. With each missed one put at a band edge, it was off by 17% of the gap on average, and a guess of mid-gap by 24%. That leaves out 54 more, which it hadn't settled or hadn't been run for. Of the 33 in hosts other than Ge it missed 2, and was off by 9%, against that guess's 24%."}, "notes": ["Charges from +3 to +1 were calculated, in a supercell of 72 atoms whose images lie 9.6 Å apart. There, at one mean-value k-point, away from Γ, VASP relaxed 16 defect structures with PBEsol, and then, with r²SCAN, the best at each charge that the defect held. A relaxation stops, often at its first step in the second functional, once it is predicted to gain under 4 meV more in the first or 8 meV in the second, and that gain is counted. One that runs out of steps may have up to 50 meV left. The size correction (after Kumagai and Oba) uses a static permittivity of 17 to 23 by axis.", "Each charge's spin was chosen at a k-point that splits degenerate levels, and in PBEsol unless another came close there, so a higher one may be the true one. Only its likeliest places were calculated, so a lower one may have been missed. Only the nearest neighbours are listed, so longer bonds may be left out.", "The remaining notes are on the crystal's structure and ground state.", "The gap in r²SCAN is typically 20 to 30% too narrow, by our tests."], "caution": "Some of these results are doubtful; see the notes after them.", "structure": {"cell": {"a": 5.154, "b": 5.225, "c": 5.332, "beta": 99.41}, "sites": [["Zr", "4e", 0.2239, 0.0422, 0.2903], ["O", "4e", 0.0503, 0.7427, 0.5222], ["O", "4e", 0.4313, 0.1674, 0.6551]], "relaxed_in": "r²SCAN", "starting_structure": "a measured one from the Crystallography Open Database"}, "values": {"host_band_gap_eV": 5.26, "stable_charges": [3, 1, 0], "further_charges_may_be_stable": true, "transition_levels": [{"charges": "+3/+1", "above_valence_band_eV": 4.34, "below_conduction_band_eV": 0.92}, {"charges": "+1/0", "above_valence_band_eV": null, "below_conduction_band_eV": null}]}, "ground_state": {"method": "r²SCAN", "program": "our DFT code", "energy_above_hull_meV_per_atom": 0, "magnetic_order": "none"}, "notes_on_the_results": {"notes": ["VASP then relaxed the perfect cell and four of the defect's structures in HSE06, on the same lattice. The perfect cell's atoms moved by up to 0.01 Å, which gained 0.03 eV, and the defect's structures were given the same moves beforehand. The valence-band top is the perfect cell's highest level, moved by r²SCAN's step from its k-point to the true top. The gap of 5.26 eV is HSE06's by our DFT code on r²SCAN's structure, plus the 0.05 eV by which relaxing widened it at the cell's k-point.", "With r²SCAN, VASP also relaxed the states that are stable or nearly so in a larger supercell, of 144 atoms whose images lie 12.5 Å apart, and corrected them likewise. That changed their energies by −0.08 eV at +3, −0.02 eV at +2 and −0.07 eV at +1. HSE06 wasn't run in that cell, and its energies at those charges are given the same changes.", "As the Fermi level rises through the gap, the defect's charge goes from +3 to +1, then 0. (+3/+1) lies 4.34 eV above the valence-band top and 0.92 eV below the conduction-band bottom. It takes more than one electron at once (negative U), and there the charge +2 lies 0.12 eV higher. (+1/0) isn't settled: at a charge of 0, its electron might trap itself in so polar a crystal, and no distortion that would trap it was calculated. It isn't known whether the defect can turn negative.", "Counting from the valence-band top, the study from r²SCAN's energies, in HSE06's gap of 5.21 eV on r²SCAN's structure, has (+3/+2) at 4.19 eV; (+2/+1) unsettled at 4.42 eV; (+1/0) not settled. That study's energy at a charge of +2 isn't plain r²SCAN's, whose self-interaction tends to spread a carrier. The trapped electron's energy is taken from its orbital, as calculated in the same structure without that carrier.", "At a charge of +3, it has 5 O at 1.79 to 1.89 Å. At a charge of +1, it has 4 O at 1.77 to 1.98 Å.", "The defect's own relaxation in HSE06 gained 0.01 eV at +3, 0.02 eV at +2 and 0.01 eV at +1. With self-interaction taken out, the study in r²SCAN traps an electron 1.02 eV from the conduction-band bottom, at a charge of +2. Methods can differ by half an eV or more on such a carrier, even on one structure.", "The following capture's numbers are only for information, and aren't settled, since one of its two states isn't counted as stable. At a charge of +1 the defect can capture a hole from the valence-band top, which frees 4.22 eV. The atoms then move, by 8.1 amu^½ Å in mass-weighted distance, and give 1.59 eV to phonons, so the emission peaks at 2.63 eV. Of that relaxation, 0.34 eV is the correction for the cell's size, mostly for the ions' polarisation beyond it. The motion and its forces are only those within the cell. By the forces that set off that motion, the phonons' mean energy is 55 meV, and so the Huang–Rhys factor is 29. That makes the band 0.70 eV wide at half its height in the cold, and 0.78 eV at 300 K. The two states' parabolas cross 1.1 eV up, which is the classical barrier to capture without light. Any error in HSE06's gap passes into these energies. This capture is at the level (+2/+1), 4.22 eV above the valence-band top and 1.03 eV below the conduction-band bottom. That isn't among the levels above, since the state at a charge of +2 misses being stable by 0.12 eV where it comes nearest. In that state, with one unpaired electron and 70% of the atoms' spin on one Zr, it has 5 O at 1.81 to 1.95 Å.", "HSE06 often makes so wide a gap too narrow, by a few tenths of an eV or, in the widest, by over 2 eV, so levels may lie further from one edge or both than is given, and one just inside the true gap may be missed.", "The functionals r²SCAN and HSE06 agree that this defect can turn positive (a donor level), but not on its charges: in r²SCAN it is stable at a charge of +3, +2, +1 and 0; in HSE06 at +3, +1 and 0. A level counts here however deep it is, and needn't dope the crystal. Further charges may be stable in each. No level has a value in two of them. These results aren't independent: the hybrid starts from r²SCAN's structures and spins and tries no other charge, and r²SCAN takes HSE06's band edges. The defect wasn't calculated in DD-RSH-CAM.", "Across a series of dopants between the atoms in this crystal, r²SCAN, HSE06 and DD-RSH-CAM mostly agree on the trend of the levels that all three give as values. Among 5 dopants, 18 pairs of those levels have the same charges and lie at least 5% of the gap apart in some functional, and all three put 17 of these pairs in the same order. That leaves out any level that one of them doesn't settle, on which they may agree less. On whether a dopant can turn positive, negative, both or neither anywhere in the gap, they agree for 6 of the 6 whose stable charges all three give."]}, "run_times": {"this_property": ["Our DFT code, r²SCAN single point (12 atoms, 72 k-points): 8 s on 4 vCPUs (AMD EPYC).", "Our DFT code, HSE06 single point with band energies (12 atoms, 40 k-points, bands at 5 k-points): 29 s on 16 vCPUs (AMD EPYC).", "Our DFT code, r²SCAN single point with band energies (12 atoms, 126 k-points, bands at 4 k-points): 7 s on 4 vCPUs (AMD EPYC).", "Our DFT code, r²SCAN DFPT Γ-point phonons, permittivity and Born charges with their ground state (12 atoms, 72 k-points, further k-points of its own for the field's response): 28 s on 16 vCPUs (Intel Xeon).", "pydefect, finite-size charge corrections, 38 runs: 2 to 7 s each on 4 vCPUs, summing to 1.9 min.", "Its runs, timed or not, include those on the perfect crystal, and the semilocal search for the defect's structures."]}}